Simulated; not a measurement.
{"formula": "Co2NiInC", "space_group": "P4/mmm", "property": "optical response and colour of a metal", "method": {"name": "r²SCAN", "program": "dft", "known_error": "In our tests on 21 metals, its reflectance near 633 nm missed the measured one by 4 percentage points in the median, but by 19 to 28 in copper, TiN and AuAl₂, and in an earlier test by 38 in VN."}, "notes": ["The spectrum is that of independent particles, without local fields or spin–orbit coupling. The free electrons' damping isn't calculated, but taken as 0.1 eV. The transitions between bands are smeared by 0.1 eV, and their lifetimes, which would smooth peaks and dips, are left out.", "A reflectance is a flat surface's at normal incidence, and the colour is that of its mirror reflection in daylight. They and ε are means over polarisations. The film is free-standing and has that mean ε, and the sunlight is AM1.5G. The sphere is far smaller than the wavelength, and a value for a range is a mean over photon energy. The dip is the lowest clear local minimum from 390 to 750 nm, and its place is only rough.", "These are the figures of the magnetic order that is given, and can change much with that order. The plasma energy and colour can be far off if the moments are false.", "The lowest plasmon is taken as the first energy at which ε₁ rises through zero with an ε₂ under 2, or under 5 if that zero is sharp. The strongest peak of energy loss can lie far higher. Over 8 eV ε₁ often grazes zero, so the plasmon can be many eV wide, and another zero could have counted. Its energy hasn't been tested against measurement.", "The remaining notes are on the crystal's structure and ground state.", "r²SCAN puts the magnetic metals Cr, Fe and Co too low in energy beside many of their compounds, so one that has been made can seem unstable, most of all where that element is among its competing phases.", "r²SCAN can give a metal moments that are too large, or that the real one lacks, and can choose the wrong order."], "values": {"unscreened_plasma_energy_of_free_electrons_eV": 2.83, "least_unscreened_plasma_energy_over_polarisations_eV": 2.38, "polarisation_of_plasmon_and_onset": "across c", "lowest_plasmon_eV": 15.67, "interband_onset_eV": null, "reflectance_percent": {"450 nm": 35, "550 nm": 45, "633 nm": 48, "650 nm": 48}, "permittivity_at_633_nm": {"ε1": 2.3, "ε2": 16}, "dip_in_reflectance": {"wavelength_nm": 390, "reflectance_percent": 33}, "interband_ε2": {"0.5 eV": 13, "0.75 eV": 14, "1 eV": 27, "1.25 eV": 29, "1.5 eV": 26, "2 eV": 16, "3 eV": 9.0, "5 eV": 15}, "colour_CIELAB": {"L*": 72, "a*": 0, "b*": 10, "C*": 10}, "sunlight_absorbed_by_an_opaque_piece_percent": 52, "daylight_through_a_10_nm_film_percent": 33, "width_of_hyperbolic_range_eV": 0.0, "absorption_of_a_small_sphere_in_water_um2_per_um3": {"400 to 700 nm": 17, "700 to 1350 nm": 4.8}, "mean_interband_ε2_from_800_to_2500_nm": 23}, "structure": {"cell": {"a": 3.825, "c": 3.849}, "sites": [["Co", "2e", 0, 0.5, 0.5], ["Ni", "1a", 0, 0, 0], ["In", "1c", 0.5, 0.5, 0], ["C", "1b", 0, 0, 0.5]], "relaxed_in": "r²SCAN", "starting_structure": "a calculated one from the Alexandria database"}, "ground_state": {"method": "r²SCAN", "program": "dft", "energy_above_hull_meV_per_atom": 147, "magnetic_order": "antiferromagnetic"}, "notes_on_the_results": {"notes": ["The free electrons' plasma energy is 2.83 eV (3.0 across c and 2.4 along c). The plasmon is given for light polarised across c, where the crystal conducts best. That polarisation's ε₁ first rises through zero at 0.55 eV, but with an ε₂ of 15 that is too damped to count as a plasmon. The lowest zero that is sharp, or has little loss, is the plasmon at 15.67 eV.", "Up to 8 eV, the mean ε₂ of the transitions between bands has local peaks of 30 at 1.2 eV, 16 at 5.2 eV and 7.9 at 6.9 eV. For light polarised across c, the ε₂ of the transitions between bands is already over 1 at 0.3 eV, the lowest energy that is looked at, so no onset is given. A clear window, in which it stays under 1 just above the plasmon, is looked for only where the plasmon lies under 5 eV.", "The absorption of a small sphere of it in water has no strong, clear peak between 0.5 and 5 eV. The sphere's plasmon needs ε₁ near −3.5 and a small ε₂.", "From 6.45 eV to 6.85 eV, ε₁ is negative for one polarisation and positive for another, and that is the widest of several such stretches. But to count as hyperbolic it has to be larger in size than ε₂ in both, and no such range is 0.05 eV wide. Within that stretch it comes nearest at 6.67 eV, where ε is −0.43 + 7.3i across c and 0.39 + 7.1i along c."]}, "run_times": {"this_property": ["r²SCAN single point with independent-particle optics (5 atoms, 1,458 k-points, 35 empty bands, k·p interpolation between the k-points, spin-polarised): 14 min on 4 vCPUs (AMD EPYC)."]}}